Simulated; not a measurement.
{"property": "capture of carriers at a defect's level", "host": "α-Al₂O₃", "formula": "Al2O3", "space_group": "R-3c", "defect": "Mg on a site of Al next to N on a site of O", "symbol": "Mg_Al–N_O", "level": "(+3/+2)", "method": "Every value is calculated by DFT, and not measured, in our plane-wave PAW DFT code. Each is under its method's name: the screened hybrid HSE06; DD-r²SCAN, which is r²SCAN with a share of 1/ε∞ = 0.322 of unscreened exact exchange; the middle-range hybrid HISS; or plain r²SCAN, whose gap is too narrow. The cell has 190 sites, on r²SCAN's lattice, with one mean-value k-point and smooth cutoffs centred on 510 eV (HSE06 and HISS) and 540 eV (DD-r²SCAN and r²SCAN). Each charge's start came from a search of many sites, shapes and spins in r²SCAN and HSE06, on an earlier build. HSE06 relaxed those starts. To find two states that a downhill path joins, one charge's structure is then given the other charge and relaxed. Each method relaxed both states at those spins, and followed each along the line through the minima, with closed shells kept unpolarised. Lower electronic states were searched for at both minima's structures, and not at the other points. The points take a looser SCF tolerance than the default, which moved a test's energy by under 0.2 meV. Where the carrier leaves its orbital on the defect, the difference of the two curves is extended as a straight line. Levels have Kumagai and Oba's correction (Phys. Rev. B 89, 195205), and count from that method's own band edges. The ions beyond the cell are added, as a second vibration that a point charge displaces, to the relaxation energies, Huang–Rhys factors, light, barriers and cross-sections. Cross-sections follow Alkauskas, Yan and Van de Walle (Phys. Rev. B 90, 075202), on each method's anharmonic curves. All take HSE06's electron–phonon coupling with the bands within 26 meV of the edge, uncorrected for the cell's charge, and a point charge's Sommerfeld factor at HSE06's harmonic mean mass. That analysis is by our own code. There is no spin–orbit coupling, dispersion term, vibrational entropy or narrowing of the gap by vibrations.", "lab_check": {"result": "This kind missed most of the marks that were set before it was compared with measurements. Only its levels passed. The figures are HSE06's, mostly for Si, Ge and GaN, and no gate oxide or silicon nitride was checked.", "levels": "Passed in HSE06 and DD-r²SCAN, and missed in the other two. 55 of 57 were found, and missed by 0.13 eV on average (10% of the gap), and by up to 0.67. DD-r²SCAN's missed by 0.13, HISS's by 0.18 and r²SCAN's by 0.28. Differences within a host missed by 0.14 eV, which is 90% of their mean size, though those over 0.2 eV had the right sign in 93% of pairs. The only three in oxides (Ga₂O₃ and ZnO) were all about 0.4 eV too shallow (34 to 71% of their depth). HSE06's gaps of GaN and AlN are 8% too narrow, and the other hybrids' 5 to 16% too wide. Oxides' gaps may be further off.", "relaxation_energies": "Missed. 20 were too large by 0.17 eV on average (53% of the measured mean), as an offset and not a factor, and the other hybrids' were larger still. In GaN about 0.07 eV of that comes from how the measured ones are defined. Changes within a host were good to 28%, and those over 0.1 eV had the right sign in 96% of pairs. Ten phonon energies were 37% too low, largely as they leave out the ions beyond the cell.", "light": "Missed. All 16 energies were too low, by 0.45 eV on average (17%; DD-r²SCAN's missed by 12% and HISS's by 11%) and by up to 1.3 in ZnO, though changes over 0.2 eV within a host all had the right sign. Ten widths in GaN were within 11% on average, but their order was unreliable.", "cross_sections": "Missed badly. 30 of 44 got a value. The 16 that release under three times their relaxation energy were off by a median factor of 10, and by up to 10⁵. The other 14 were off by a median factor of about 6,000, and by up to 10¹⁰ or more, nearly all too low, as were all 7 at attractive centres.", "barriers": "Missed. The cross-sections' own had a value for only 11, which missed by 0.02 eV on average, or as much as their size. Of the 16 classical barriers on the curves, 8 were under 0.1 eV, and the rest were 0.12 to 2.3 eV. So a high barrier or a small cross-section here doesn't show that the real capture is slow."}, "known_error": "A random sample, of 69 levels of 25 defects, was repeated in HSE06 in a cell about twice as large, at one k-point. In gaps over 2 eV the levels moved by 0.3% of the gap on average, the relaxation energies by 1.5% of their mean and the barriers by 5% of theirs. In narrower gaps those were 1.3%, 7% and 27%, the last mostly in a few cases. Cross-sections typically moved under twofold, but at worst by over 10⁵ (in Ge). By the later, fuller set of those repeats, about one in nine distances between the minima, and one in seven Huang–Rhys factors, moved by 10% or more. Searching 26 crossings in all coordinates changed their barriers by about 20% of their mean, and lowered 5 by over 0.1 eV. In a small cell, VASP's HSE06 repeated 172 sums of the two relaxation energies to 0.3% of their mean in the wider gaps, and to 0.5% in the narrower. In one more it ended in another electronic state, and was 55% higher. A barrier that rests on an extended curve is rough. Searching 61 defects again, with three times the random moves, found a lower state at 7 of their 183 stable charges (4%).", "definitions": "Q is the mass-weighted distance along the straight line from the higher charge's minimum (x = 0) to the lower's (x = 1). A charge's relaxation energy is its energy at the other's structure above its own minimum. Its phonon energy is from the cell's curvature along Q about that minimum, and its Huang–Rhys factor counts the phonons in its relaxation. A barrier on the curves is the least classical energy at which the two states meet, with the carrier at its band's edge. Tunnelling or a crossing off the line can make a real activation energy far lower, and a repulsive centre's field adds to it. Marcus's is (released − λ)²/4λ, for the mean relaxation energy λ, where the two are within twofold. A capture is inverted if it releases more than the final charge's relaxation energy. Light's energies are vertical ones, between the level and that band's edge. They're given where they lie in the gap and both charges keep the carrier on the defect, and don't show that it glows. A width is at half height, for a Gaussian. It takes one vibration along the line for all those in the cell, and so is narrower than they would give wherever soft and stiff ones both take part. A cross-section is for direct capture by many phonons alone, into one final structure, and is the coefficient over √(3kT/m), with the density-of-states mass. It leaves out capture through excited or hydrogen-like states, other vibrations, Auger capture and light, so a real one can be far larger. The carrier is taken to be in its band, though many oxides trap holes by themselves. A host's atom between the sites, with an empty site beside it, has sometimes just swung aside by about 1 Å, with its bonds whole. A small v is a vacancy.", "notes_with_values_in_HSE06_unless_they_name_another_method": ["Some of these results are doubtful; see the notes after them."], "band_gap_eV": {"HSE06": 8.11, "DD-r²SCAN": 10.15, "HISS": 9.45, "r²SCAN": 7.15}, "level_above_valence_band_eV": {"HSE06": 0.82, "DD-r²SCAN": 1.89, "HISS": 1.41, "r²SCAN": 0.0}, "distance_between_the_minima_u½Å": {"HSE06": 1.82, "DD-r²SCAN": 1.89, "HISS": 1.86, "r²SCAN": 1.76}, "longest_move_of_an_atom_Å": {"HSE06": 0.22, "DD-r²SCAN": 0.23, "HISS": 0.22, "r²SCAN": 0.22}, "part_of_each_relaxation_energy_from_ions_beyond_the_cell_eV": 0.39, "states": [{"charge": 3, "net_spin_μB": 1, "structure_in_HSE06": "One Mg lies on a 6-fold site of Al, with 5 O at 1.85 to 2.19 Å and 1 N at 2.21 Å. One N lies between the sites, with 2 O at 1.35 Å and 1 Mg at 2.21 Å. A 4-fold site of O is empty, 2.02 Å from the Mg and 1.35 Å from the N. Those two atoms are 2.21 Å apart. Of the host's other atoms, these have drawn apart: O–Al from 1.97 to 2.73 Å.", "relaxation_is_a_rough_one_from_an_extended_curve_in": "r²SCAN", "relaxation_energy_eV": {"HSE06": 1.64, "DD-r²SCAN": 1.9, "HISS": 1.9, "r²SCAN": 1.46}, "phonon_energy_meV": {"HSE06": 60, "DD-r²SCAN": 62, "HISS": 62, "r²SCAN": 57}, "Huang_Rhys_factor": {"HSE06": 24.0, "DD-r²SCAN": 28.0, "HISS": 28.0, "r²SCAN": 22.0}}, {"charge": 2, "net_spin_μB": 0, "structure_in_HSE06": "One Mg lies on a 6-fold site of Al, with 5 O at 1.87 to 2.13 Å and 1 N at 2.13 Å. One N lies between the sites, with 2 O at 1.46 to 1.47 Å, 2 Al at 2.09 to 2.20 Å and 1 Mg at 2.13 Å. A 4-fold site of O is empty, 1.98 Å from the Mg and 1.14 Å from the N. Those two atoms are 2.13 Å apart. Of the host's other atoms, these have drawn apart: O–Al from 1.97 to 2.66 Å.", "relaxation_energy_eV": {"HSE06": 1.82, "DD-r²SCAN": 1.95, "HISS": 1.94, "r²SCAN": 1.7}, "phonon_energy_meV": {"HSE06": 60, "DD-r²SCAN": 61, "HISS": 61, "r²SCAN": 59}, "Huang_Rhys_factor": {"HSE06": 27.0, "DD-r²SCAN": 29.0, "HISS": 29.0, "r²SCAN": 26.0}}], "electron_capture": {"reaction": "Mg_Al–N_O(+3) + e⁻ → Mg_Al–N_O(+2)", "centre": "attractive", "energy_released_eV": {"HSE06": 7.29, "DD-r²SCAN": 8.26, "HISS": 8.03, "r²SCAN": 7.15}, "barrier_on_the_curves_eV": {"HSE06": "over 2.5", "DD-r²SCAN": "over 2.5", "HISS": "over 2.5", "r²SCAN": "over 2.5"}, "Marcus's_barrier_eV": {"HSE06": "over 2.5", "DD-r²SCAN": "over 2.5", "HISS": "over 2.5", "r²SCAN": "over 2.5"}, "emitted_light_eV": {"HSE06": 5.47, "DD-r²SCAN": 6.31, "HISS": 6.09, "r²SCAN": 5.45}, "its_width_at_0_K_eV": {"HSE06": 0.84, "DD-r²SCAN": 0.86, "HISS": 0.86, "r²SCAN": 0.83}, "doubts_on_the_cross_section": "In HSE06 the capture releases over three times its relaxation energy, where one vibration gives far too little, and other routes usually take over. An attractive centre often captures much faster through its hydrogen-like states.", "direct_multiphonon_cross_section_at_300_K_cm²": {"HSE06": "under 1e-24", "DD-r²SCAN": "under 1e-24", "HISS": "under 1e-24", "r²SCAN": "under 1e-24"}, "in_HSE06": {"coupling_eV_per_u½Å": 0.037, "coupling_taken_at": "Mg_Al–N_O(+2)", "Sommerfeld_factor_at_300_K": 30.0}}, "hole_capture": {"reaction": "Mg_Al–N_O(+2) + h⁺ → Mg_Al–N_O(+3)", "centre": "repulsive", "energy_released_eV": {"HSE06": 0.82, "DD-r²SCAN": 1.89, "HISS": 1.41, "r²SCAN": 0.0}, "barrier_rests_on_an_extended_curve_in": "r²SCAN", "barrier_on_the_curves_eV": {"DD-r²SCAN": 0.0, "HISS": 0.03}, "Marcus's_barrier_eV": {"HSE06": 0.12, "DD-r²SCAN": 0.0, "HISS": 0.03, "r²SCAN": 0.39}, "absorbed_light_that_frees_the_carrier_eV": {"HSE06": 2.64, "DD-r²SCAN": 3.84, "HISS": 3.36, "r²SCAN": 1.7}, "doubts_on_the_cross_section": "A point charge overstates the repulsion of so heavy or weakly screened a carrier.", "direct_multiphonon_cross_section_at_300_K_cm²": {"HSE06": 1.5e-22, "DD-r²SCAN": 6.5e-21, "HISS": 2.3e-21, "r²SCAN": "under 1e-24"}, "its_range_among_the_hybrids_in_decades": 1.6, "in_HSE06": {"coupling_eV_per_u½Å": 0.012, "coupling_taken_at": "Mg_Al–N_O(+3)", "Sommerfeld_factor_at_300_K": 5.9e-06, "coefficient_at_300_K_cm³_per_s": 1.2e-15, "cross_section_cm²": {"150 K": 2.4e-24, "450 K": 1.4e-21}, "its_activation_energy_near_300_K_eV": 0.15}}, "agreement_between_methods": {"the_level_lies": {"in the gap's lower half": "HSE06, DD-r²SCAN, HISS and r²SCAN"}, "the_lower_barrier_on_the_curves_is": {"the hole's": "HSE06, DD-r²SCAN, HISS and r²SCAN"}, "the_electron's_capture_is": {"inverted": "HSE06, DD-r²SCAN, HISS and r²SCAN"}, "the_hole's_capture_is": {"not inverted": "HSE06, DD-r²SCAN, HISS and r²SCAN"}, "range_of_λ_among_the_hybrids_as_percent_of_its_mean": 11}, "atoms_in_HSE06": {"orbital_that_takes_the_carrier": "By Löwdin's projections at x = 0.5 and one k-point, which can make like atoms differ, it has 55% on N1 (mostly p), 12% on O1 (mostly p) and 11% on O2 (mostly p), and 1% on the half of the atoms that is furthest from the defect.", "bonds_and_near_distances_that_change_most_Å_from_+3_to_+2": ["Al1–N1 2.320 → 2.091", "Al3–N1 2.386 → 2.199", "O2–Al5 2.264 → 2.109", "O1–N1 1.347 → 1.468", "O1–Mg1 2.188 → 2.074", "O2–N1 1.350 → 1.458"], "columns": "atom | place at x = 0, in Å from the defect's middle | move to x = 1, in Å | moments at x = 0 and 1, in μB | Bader charges likewise", "nearest_atoms": ["Mg1 | 0.47 -1.24 0.15 | -0.04 0.04 0.03 | 0.02 0.00 | 1.74 1.74", "N1 | 0.06 0.90 0.47 | -0.12 -0.03 -0.18 | 0.53 0.00 | 0.07 -0.44", "O1 | 1.02 0.52 1.32 | -0.06 -0.03 -0.07 | 0.15 0.00 | -0.97 -1.10", "O2 | -0.87 1.51 1.24 | -0.09 0.08 -0.04 | 0.14 0.00 | -0.99 -1.12", "O3 | -0.40 -2.67 -0.66 | 0.01 0.01 0.00 | 0.00 0.00 | -1.71 -1.72", "O4 | 2.16 -0.86 -0.66 | -0.01 -0.01 0.00 | 0.00 0.00 | -1.71 -1.71", "O5 | 1.11 -2.31 1.64 | 0.00 -0.02 -0.01 | 0.01 0.00 | -1.71 -1.72", "Al1 | 0.56 1.89 -1.57 | -0.02 -0.03 0.12 | 0.01 0.00 | 2.58 2.58", "O6 | -1.10 -1.04 1.59 | -0.01 -0.05 0.05 | 0.02 0.00 | -1.70 -1.72", "Al2 | -2.10 0.34 -2.08 | 0.00 0.00 0.02 | 0.00 0.00 | 2.57 2.57", "Al3 | -2.19 0.14 0.76 | 0.10 0.01 0.01 | 0.02 0.00 | 2.58 2.58", "O7 | -2.59 1.51 -0.59 | -0.04 0.02 -0.03 | 0.00 0.00 | -1.72 -1.71", "Al4 | 0.49 1.85 2.63 | -0.02 -0.04 -0.11 | 0.01 0.00 | 2.58 2.59", "O8 | 2.13 1.67 -0.67 | 0.05 0.01 -0.01 | 0.03 0.00 | -1.70 -1.72", "Al5 | -1.99 3.14 0.13 | 0.01 -0.03 0.02 | 0.01 0.00 | 2.59 2.59"]}, "curves_in_HSE06": {"columns": "x | Q in u½Å | the cell's energy in eV above its own minimum, of Mg_Al–N_O(+3) | of Mg_Al–N_O(+2). Brackets mark a point that the curve leaves out, as one charge's electrons are changing their state there or before it, and a dash one that wasn't obtained.", "points": ["-1.29 | -2.34 | 2.609 | 7.458", "-0.96 | -1.74 | 1.408 | 5.449", "-0.64 | -1.15 | 0.608 | 3.805", "-0.32 | -0.58 | 0.148 | 2.469", "0.00 | 0.00 | 0.000 | 1.424", "0.25 | 0.45 | 0.088 | 0.802", "0.50 | 0.91 | 0.343 | 0.357", "0.75 | 1.36 | 0.745 | 0.089", "1.00 | 1.82 | 1.248 | 0.000", "1.31 | 2.39 | (1.718) | 0.141", "1.65 | 2.99 | – | 0.601", "1.99 | 3.61 | – | 1.400", "2.34 | 4.26 | – | 2.596"]}, "host_crystal": {"primitive_cell_Å": ["-4.7596 0.0000 0.0000", "2.3798 -4.1219 0.0000", "-2.3798 1.3740 4.3321"], "supercell_matrix": [[-2, -3, -1], [0, 2, -1], [3, 0, -1]], "nearest_image_Å": 12.7, "means_over_directions_in_r²SCAN": {"optical_permittivity": 3.1, "static_permittivity": 10.1, "mean_longitudinal_optical_phonon_meV": 108}, "masses_of_one_band_and_valley_in_HSE06": {"electron": {"density_of_states": 0.38, "harmonic_mean": 0.38}, "hole": {"density_of_states": 2.1, "harmonic_mean": 0.9}}}, "notes_on_the_results": {"notes_with_values_in_HSE06_unless_they_name_another_method": ["This Mg_Al–N_O(+3) lies 0.21 eV above the lowest that was found at that charge, and so is metastable. The level between the two charges' lowest states is at 1.03 eV from the valence band's edge.", "In Mg_Al–N_O(+3), N has left its site.", "In Mg_Al–N_O(+2), N has left its site."]}, "run_times": ["HSE06 relaxation and search for lower electronic states in our DFT code, 4 runs (190 atoms): 23 to 28 s each on one H100.", "HSE06 in our DFT code: both charges' relaxations, the points of both curves, and the searches for lower electronic states (190 atoms): 167 s on one H100.", "HSE06 relaxation of the perfect supercell, and band edges in the primitive cell, in our DFT code (190 atoms): 22 s on one H200.", "HSE06 electron–phonon couplings with the band edges in our DFT code (190 atoms): 105 s on one H100.", "DD-r²SCAN in our DFT code: both charges' relaxations, the points of both curves, and the searches for lower electronic states (190 atoms): 228 s on one H100.", "DD-r²SCAN relaxation of the perfect supercell, and band edges in the primitive cell, in our DFT code (190 atoms): 14 s on one H200.", "HISS in our DFT code: both charges' relaxations, the points of both curves, and the searches for lower electronic states (190 atoms): 183 s on one H100.", "HISS relaxation of the perfect supercell, and band edges in the primitive cell, in our DFT code (190 atoms): 28 s on one H200.", "r²SCAN in our DFT code: both charges' relaxations, the points of both curves, and the searches for lower electronic states (190 atoms): 838 s on 32 vCPUs (Intel Xeon 6975P-C).", "r²SCAN relaxation of the perfect supercell, and band edges in the primitive cell, in our DFT code (190 atoms): 12 s on 32 vCPUs (AMD EPYC)."]}